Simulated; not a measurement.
{"formula": "Ni5Cu2Ga", "space_group": "I4/mmm", "property": "plasma frequency and Fermi velocity", "method": {"name": "r²SCAN", "program": "The DFT code and BoltzTraP2 26.3.1", "known_error": "In our tests on 28 metals, its plasma frequencies missed the measured ones by 13% in the median and were mostly too high, most of all in the magnets Fe and FeSn, at 1.7 and 2.6 times the measured."}, "notes": ["BoltzTraP2 interpolated the bands from 525 irreducible k-points. The sums over the Fermi surface are at 300 K, without spin–orbit coupling. The plasma frequency is Drude's, unscreened. All electrons are taken to have one mean free path λ, which isn't calculated. Correlations that make electrons heavier are left out.", "These are the figures of the magnetic order that is given, and can change much with that order.", "The remaining notes are on the crystal's structure and ground state.", "r²SCAN can give a metal moments that are too large, or that the real one lacks, and can choose the wrong order."], "caution": "The crystal's structure or ground state is in some doubt; see the notes after the results.", "structure": {"cell": {"a": 3.582, "c": 13.718}, "sites": [["Ni", "2a", 0, 0, 0], ["Ni", "8g", 0, 0.5, 0.1241], ["Cu", "4e", 0, 0, 0.2495], ["Ga", "2b", 0, 0, 0.5]], "relaxed_in": "r²SCAN", "starting_structure": "a calculated one from the Alexandria database"}, "values": {"plasma_frequency_eV": 4.35, "rms_fermi_velocity_1e5_m_per_s": 3.95, "resistivity_times_mean_free_path_1e-16_ohm_m2": 12.0, "lowest_plasma_frequency_eV": 4.31, "highest_plasma_frequency_eV": 4.42, "resistivity_times_mean_free_path_along_best_axis_1e-16_ohm_m2": 11.7, "resistivity_times_mean_free_path_along_worst_axis_1e-16_ohm_m2": 12.7, "spin_polarisation_of_current_percent": 56}, "ground_state": {"method": "r²SCAN", "program": "dft", "energy_above_hull_meV_per_atom": 29, "magnetic_order": "ferromagnetic", "kind_of_order_is_decided_in_this_method": false}, "notes_on_the_results": {"notes": ["The plasma frequency is 4.31 eV in the ab plane and 4.42 along c, with a root mean square of 4.35.", "The resistivity times λ is 11.7 × 10⁻¹⁶ Ω m² in the ab plane and 12.7 along c, with a harmonic mean of 12.0.", "The mean plasma frequency is 3.84 eV for the majority spin and 2.04 eV for the minority spin, which add in squares. In these sums the two spins have 0.20 and 0.31 states per eV and atom, with root-mean-square velocities of 5.63 and 2.37 × 10⁵ m/s. With one relaxation time, the current's spin polarisation is 56%, in favour of the majority spin.", "The remaining notes are on the crystal's structure and ground state.", "The magnetic order is undecided, since the lowest states are too close to rank with confidence."]}, "run_times": {"this_property": ["r²SCAN single point with band energies, 5 runs (8 atoms, 1,024 k-points, spin-polarised): from 12 s (bands at 87 k-points) to 28 s (bands at 525 k-points) on 16 vCPUs (AMD EPYC), summing to 98 s.", "BoltzTraP2, band interpolation and Boltzmann transport, 3 runs (8 atoms): from 22 s (15 bands, 212 irreducible k-points) to 26 s (14 bands, 525 irreducible k-points) on 4 vCPUs (AMD EPYC), summing to 74 s.", "Together these used 31 vCPU-minutes."]}}